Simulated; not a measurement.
{"property": "migration barrier of a dopant or an impurity", "host": "LiTaO3", "host_structure": "rhombohedral", "guest": "Sn", "defect": "interstitial Sn", "charge": 2, "unpaired_electrons": 0, "choice_of_charge": "A rough first look in r²SCAN tried the charges +4, +2 and 0, and set aside 0, for which it had no lowest form that held its carriers. This one was taken as the lowest of the rest over part of the gap. It needn't be the stable one at a given Fermi level.", "definition": "The highest point of the lowest path that was found on which the guest can travel without end in at least one direction, counted from the defect's lowest form (a form is a relaxed local minimum), at a fixed charge and spin. As for diffusion in equilibrium, the path needn't pass through that form, though a guest that starts there has to get out of it first. The guest may take a host atom's site while that atom stays beside it (within 3.3 Å for the lowest form, unless the path has a lower one, and about 4.7 Å on the way, or 0.3 Å more in the larger cell). It leaves out the energy to form the defect, and any trapping at others.", "method": "Plane-wave PAW DFT in our DFT code, on the host's r²SCAN lattice, with the supercell fixed and all atoms free. Forms were relaxed from many starts and joined by climbing-image elastic bands, in r²SCAN at 420 eV, in 80 sites with one mean-value k-point. The search then went on from its low forms and hops in 250 sites with the Γ point. In all it took 208 relaxations and 170 bands in r²SCAN. r²SCAN's barrier is from single points on the deciding structures, at 520 eV with one mean-value k-point. HSE06's adds to each of those the change from r²SCAN to HSE06 in the 80-site cell, where both relaxed the forms and the bands. HSE06 had no search of its own. The barrier has no spin polarisation. Single points at 420 eV, with the searches' k-points, then tested the lowest form and the highest saddle against r²SCAN's triplet and, if that lay under 2.5 eV above, against a start with opposite spins. Warnings about magnetism can come from those. A charged cell has a uniform background, and no correction, which would nearly cancel in a barrier. There is no zero-point, thermal, spin–orbit or added dispersion term.", "known_errors": "Against measured barriers of interstitials, r²SCAN missed 13 in covalent semiconductors, mostly silicon, by 0.11 eV on average (at worst 0.75 too low); 5 of H, Li and He in TiO₂, SnO₂ and In₂O₃ by 0.42 eV on average (at worst 1.15 too low); and 10 loosely measured ones, most in nitrides, by 0.43 eV on average (at worst 1.15 too low). HSE06 did about as well. None was of a halogen or in HfO₂, ZrO₂ or Al₂O₃, and a measured barrier can include trapping or be along a harder direction. The search can miss a lower form or path. A second one, with other random starts and twice the effort, moved 3 of 97 barriers by over 0.1 eV. VASP, on the same structures, came within 0.02 eV of 18 r²SCAN barriers of closed-shell defects in hosts with a gap, on average, and 0.11 at worst.", "migration_barrier_eV": {"r2SCAN": 3.78, "HSE06": 3.85}, "r2SCAN_barrier_is_for_travel": "in all three dimensions", "directions": {"about": "These are r²SCAN's as relaxed, and those by extent count from form A. Directions and planes are in the conventional cell, and stand for their equivalents, which together may span more dimensions than one path does. All but the lowest had a lighter search, and so are upper bounds.", "r2SCAN_barriers_by_extent_of_travel_eV": {"in all three dimensions": 3.79}, "if_it_never_rests_on_a_host_site": {"r2SCAN_barrier_eV": 3.13, "from_a_form_whose_r2SCAN_energy_is_eV": 1.47, "which_is": "Sn 0.8 Å from a site of Ta, with a displaced Ta atom 2.6 Å from it. Nearest to the guest are 3 O at 1.97 Å."}}, "path": {"about": "Structures and energies here are r²SCAN's as relaxed, before the final single points, and energies count from form A. A letter stands for all of a form's copies by symmetry, and a hop may be taken either way. Up to five of the lowest forms are listed, with those on the path. Other atoms than those named may lie well off their sites.", "forms": {"A": {"r2SCAN_energy_eV": 0.0, "is": "Sn 0.3 Å from a site of Li, with a displaced Li atom 3.2 Å from it. Nearest to the guest are 3 O at 2.27 Å and 3 O at 2.48 to 2.54 Å."}, "B": {"r2SCAN_energy_eV": 0.02, "is": "Sn 0.3 Å from a site of Li, with a displaced Li atom 4.7 Å from it. Nearest to the guest are 6 O at 2.27 to 2.51 Å."}, "C": {"r2SCAN_energy_eV": 1.27, "is": "Sn on a site of Li, with a displaced Li atom 2.5 Å from it. Nearest to the guest are 6 O at 2.18 to 2.56 Å and 1 Li at 2.46 Å."}, "D": {"r2SCAN_energy_eV": 1.45, "is": "Sn 0.3 Å from a site of Li, with a displaced Li atom 3.2 Å from it. Nearest to the guest are 6 O at 2.24 to 2.54 Å."}, "E": {"r2SCAN_energy_eV": 1.47, "is": "Sn 0.8 Å from a site of Ta, with a displaced Ta atom 2.6 Å from it. Nearest to the guest are 3 O at 1.97 Å."}, "F": {"r2SCAN_energy_eV": 1.49, "is": "Sn on a site of Ta, with a displaced Li atom 3.0 Å from it, and a host atom on another element's site. Nearest to the guest are 6 O at 1.99 to 2.16 Å."}, "G": {"r2SCAN_energy_eV": 1.88, "is": "Sn between the sites. Nearest to the guest are 6 O at 2.19 to 2.37 Å and 1 Li at 2.22 Å."}}, "hops": [{"hop": 1, "between": ["G", "A"], "largest_moves": "Li by 3.0 Å and Sn by 1.0 Å", "r2SCAN_energies_along_it_eV": [1.88, 1.91, 1.77, 1.48, 1.21, 0.97, 0.74, 0.42, 0.11, 0.0]}, {"hop": 2, "between": ["C", "A"], "largest_moves": "Sn by 3.5 Å, Li by 3.1 Å and Li by 2.5 Å", "r2SCAN_energies_along_it_eV": [1.27, 1.41, 2.18, 3.3, 3.79, 3.21, 2.17, 1.54, 1.0, 0.37, 0.0], "is_the_highest": true}, {"hop": 3, "between": ["B", "C"], "largest_moves": "Li by 1.8 Å and Li by 1.6 Å", "r2SCAN_energies_along_it_eV": [0.02, 0.16, 0.5, 0.81, 1.14, 1.31, 1.27]}, {"hop": 4, "between": ["B", "C"], "largest_moves": "Li by 3.9 Å and Li by 1.6 Å", "r2SCAN_energies_along_it_eV": [0.02, 0.3, 0.66, 1.13, 1.31, 1.37, 1.7, 1.84, 1.67, 1.36, 1.27]}], "a_sequence_of_hops_that_repeats": [1, 1, 2, 3, 4, 2], "at_the_highest_saddle": "Nearest to the guest are 3 O at 2.02 to 2.18 Å.", "in_HSE06": "Its value is from another path than this one, which comes close in r²SCAN."}, "r2SCAN_as_relaxed_by_sites_in_the_supercell_eV": {"80": 3.83, "250": 3.79, "80, for the larger cell's form and saddle": 3.84}, "structures": {"about": "The cells are the host's r²SCAN ones. The atoms are those within 4.5 Å of the guest, in Å from it, as r²SCAN relaxed them. The saddle needn't lie beside the lowest form.", "space_group": "R3c (161)", "conventional_cell_ang": [[5.137, 0.0, 0.0], [-2.568, 4.449, 0.0], [0.0, 0.0, 13.802]], "supercell_ang": [[0.0, 0.0, -13.802], [0.0, 14.829, 4.601], [12.842, 7.414, -4.601]], "lowest_form": ["Sn 0.00 0.00 0.00", "O 2.24 -0.07 0.34", "O -1.07 1.98 0.34", "O -1.11 -1.96 0.31", "O 0.60 1.43 -1.94", "O -1.56 -0.23 -1.96", "O 0.92 -1.35 -1.94", "O -1.62 0.21 2.56", "O 1.02 1.30 2.56", "O 0.65 -1.53 2.59", "O -3.12 -0.05 0.29", "O 1.56 -2.74 0.29", "O 1.57 2.74 0.29", "Li 0.00 -3.02 -1.03", "Ta -0.01 3.06 -1.07", "Ta -2.65 -1.56 -1.06", "Ta 2.68 -1.53 -1.05", "Ta -2.68 1.52 1.32", "Ta 0.00 -0.01 -3.35", "Ta 2.67 1.56 1.32", "Ta 0.04 -3.09 1.50", "Li -0.03 2.97 1.95", "Li -2.56 -1.52 1.95", "Li 2.62 -1.44 1.96", "Ta 0.00 0.03 3.58", "Li -2.57 1.46 -2.64", "Li 2.57 1.48 -2.64", "O -1.82 -3.02 -2.02", "O -1.64 3.18 -2.03", "O 3.57 -0.18 -2.03", "Li 0.00 -3.00 -3.10", "O -1.96 2.90 2.66", "O 3.52 0.24 2.65", "O -1.56 -3.14 2.68"], "highest_saddle": ["Sn 0.00 0.00 0.00", "O -0.46 1.15 1.60", "O 1.71 -0.58 1.15", "O 0.62 -1.51 -1.43", "O -2.10 1.08 -1.01", "O -0.27 -2.24 1.26", "Li 1.56 1.02 -1.92", "O 0.28 2.53 -0.87", "Li -1.47 -0.68 2.17", "Ta -1.33 -0.65 -2.35", "Ta 1.51 -2.46 -0.02", "Ta -1.49 2.56 -0.01", "O -2.20 -1.86 -0.99", "Ta 1.35 0.97 2.57", "O -0.24 0.67 -3.21", "O 3.20 0.77 -0.91", "O 2.26 2.16 1.39", "O -3.21 -0.64 1.38", "O 0.34 -0.44 3.66", "O 3.13 -2.04 -0.87", "Li 3.83 -0.60 0.70", "O -2.92 2.27 1.38", "Li 1.29 -2.13 3.08", "O 2.28 -0.36 -3.24", "Li 1.23 3.77 0.72", "Li -1.29 2.37 3.04", "O -0.75 -2.11 -3.39", "Li 1.24 -2.06 -3.32", "O 0.67 -3.97 -0.78", "O -0.67 3.82 1.39", "Li -1.24 -3.62 -1.55", "O -2.27 0.64 3.63", "Li -3.93 0.91 -1.61", "Ta -3.82 -2.07 0.02", "O 2.23 -3.50 1.47", "O -2.96 -0.39 -3.25", "O 1.90 2.32 -3.24", "Ta -1.25 -3.59 2.29", "O 0.64 2.31 3.74"]}, "warnings_in_any_run_including_those_set_aside": {"cutoff_below_recommended": "The cutoff of 420 eV is below the recommended 500 eV.", "changed_orbitals": "An atom's p, d or f electrons moved to other orbitals or atoms between two SCF runs.", "neb_end_point": "The first end point has a residual force of 0.174 eV/Å, so the barrier from this end point is underestimated.", "neb_electronic_states": "The barrier may be based on energies from two different electronic states.", "barrier_in_doubt": "The path is highest at an end point, so it has no barrier, to the accuracy of force_tolerance.", "lost_moment": "An atom or the cell lost its initial magnetic moment."}, "run_times": ["a first look at one charge, with several r²SCAN relaxations side by side, in our DFT code (81 atoms): 175 s on 16 vCPUs (AMD EPYC).", "a stretch of the search, which is many r²SCAN relaxations and elastic bands, in our DFT code, 6 runs (81 to 251 atoms): 930 to 9,448 s each on 16 vCPUs (AMD EPYC).", "r²SCAN single point, in our DFT code, 2 runs (81 atoms): 15 to 18 s each on 16 vCPUs (AMD EPYC).", "r²SCAN single point, at the higher cutoff and on the finer mesh, in our DFT code, 5 runs (251 atoms): 49 to 75 s each on 16 vCPUs (AMD EPYC).", "relaxations in r²SCAN and then in HSE06, in our DFT code, 2 runs (81 atoms): 64 to 66 s each on 16 vCPUs (AMD EPYC).", "elastic bands in r²SCAN and then in HSE06, with their ends' relaxations, in our DFT code, 3 runs (81 atoms): 441 to 824 s each on 16 vCPUs (AMD EPYC).", "HSE06 single point, in our DFT code (81 atoms): 37 s on 16 vCPUs (AMD EPYC).", "r²SCAN single points that test a closed shell against spin-polarised states, in our DFT code (251 atoms): 274 s on 16 vCPUs (AMD EPYC).", "r²SCAN and HSE06 single points that test a closed shell against spin-polarised states, in our DFT code, 2 runs (81 atoms): 215 to 216 s each on 16 vCPUs (AMD EPYC)."]}